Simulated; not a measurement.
{"formula": "Na3Mn(CO3)(PO4)", "space_group": "P2_1/m", "property": "refractive index and optical absorption", "method": {"name": "r²SCAN+U by independent particles, moved to HSE06's gap, without excitons, local fields, phonons or spin–orbit coupling", "program": "dft", "known_error": "We have no test on magnets, and in our tests on 54 other crystals with direct gaps over 1.2 eV, it missed the refractive index measured below the gap by 3% on average."}, "notes": ["In a magnet one shift for all transitions is crude, and those within an ion's own shell, which colour many such crystals, are missing.", "The onsets share the error of HSE06's gap. We have no test on such salts of divalent manganese, and in our tests on ten ionic halides without moments, to which it gave 4 to 6 eV, HSE06 was 1.1 to 2.6 eV narrower than the measured band gap.", "The remaining notes are on the crystal's structure and ground state.", "In our tests on oxides of divalent Mn or Ni, the gap in r²SCAN with a U was mostly too narrow, by up to 1.8 eV.", "r²SCAN+U can choose the wrong magnetic order, or give one to a crystal that really has none."], "structure": {"cell": {"a": 5.116, "b": 6.726, "c": 8.972, "beta": 90.33}, "sites": [["Na", "2e", 0.2394, 0.25, 0.4174], ["Na", "4f", 0.247, 0.5005, 0.7579], ["Mn", "2e", 0.7771, 0.25, 0.8626], ["C", "2e", 0.7371, 0.25, 0.5611], ["P", "2e", 0.3004, 0.25, 0.0897], ["O", "2e", 0.1779, 0.25, 0.9326], ["O", "2e", 0.5301, 0.25, 0.6427], ["O", "2e", 0.6019, 0.25, 0.0728], ["O", "2e", 0.7176, 0.25, 0.4183], ["O", "2e", 0.9639, 0.25, 0.6246], ["O", "4f", 0.2186, 0.0661, 0.1813]], "relaxed_in": "r²SCAN+U (U = 1.7 eV on Mn)", "starting_structure": "a measured one from the Crystallography Open Database"}, "values": {"refractive_index_at_long_wavelengths": 1.58, "electronic_permittivity": 2.49, "refractive_index_at_589_nm": 1.59, "refractive_index_at_589_nm_by_polarisation": {"along b": 1.55, "nearly perpendicular to the bc plane": 1.61, "at 8° from c": 1.62}, "birefringence_at_long_wavelengths": 0.069, "birefringence_at_589_nm": 0.072, "abbe_number": 63, "onset_of_direct_absorption_at_1_per_μm_eV": 6.24, "onset_above_band_gap_eV": 1.35, "onset_of_direct_absorption_at_10_per_μm_eV": 7.46, "direct_absorption_at_589_nm_per_μm": 0, "efficiency_of_an_ideal_solar_cell_0.5_μm_thick_by_direct_absorption_percent": 0.0}, "measured": ["Measured: refractive index 1.563 (sidorenkite, at 589 nm)."], "ground_state": {"method": "r²SCAN+U", "program": "dft", "energy_above_hull_meV_per_atom": 0, "magnetic_order": "antiferromagnetic"}, "notes_on_the_results": {"notes": ["Every transition is moved up by 1.04 eV, which makes the least direct gap 4.92 eV, as in HSE06. The band gap in HSE06 is 4.89 eV, and without phonons nothing is absorbed between the two.", "The transition across r²SCAN+U's least direct gap is forbidden or nearly so: its Kane energy 2|p|²/m is under 0.01 eV. The first transition at that point whose mean Kane energy is 1 eV or more lies 2.52 eV higher.", "Direct absorption that is under 1 per μm, but can still matter in a thick piece, begins at the least direct gap of 4.92 eV.", "Some polarisation reaches 1 per μm at 6.21 eV, and at 6.41 eV all of them do, a spread of 0.19 eV. The first polarisation lies nearly perpendicular to the ac plane and the last at 12° from c, 69° apart. In between, the strongest absorption falls back to 1.8 per μm, at 6.32 eV.", "Up to 12 eV, the mean ε₂, smoothed, has a peak of 2.9 at 9.0 eV."]}, "run_times": {"this_property": ["HSE06 single point with band energies (52 atoms, 12 k-points, bands at 5 k-points, spin-polarised): 85 s on 32 vCPUs (AMD EPYC).", "r²SCAN+U single point with independent-particle optics, 2 runs (52 atoms, 72 k-points, spin-polarised): 2.0 min (1 k-point for the optics, 104 empty bands) and 46 min (160 empty bands) on 16 vCPUs (AMD EPYC).", "Together these used 13 vCPU-hours."]}}